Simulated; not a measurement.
{"formula": "C10H20N4O3", "space_group": "P-1", "property": "Bader charges", "method": {"name": "r²SCAN+rVV10, with Bader's analysis of the density", "program": "our DFT code", "known_error": "In our tests on over 100 crystals, our DFT code's and VASP's mean charges of an element differed by 0.01 e in the median, and by about 0.3 e at most, in perchlorates, where our DFT code's match a calculation with all the electrons."}, "notes": ["Sites are numbered by element in the order of the structure's list, and are given only where an element's atoms differ by 0.05 e or more.", "A Bader charge is not an oxidation state: in a salt it's usually smaller, and in an alloy it also counts how the atoms share the space.", "Our own script averages the atoms' charges, and gives any maximum of the density on a bond between two like atoms of a non-metal or metalloid to those atoms.", "The remaining notes are on the crystal's structure and ground state.", "In a crystal of molecules, the gap in r²SCAN+rVV10 was typically 35 to 45% narrower than by G₀W₀ in our tests."], "values": {"mean_charges_e": {"C": 0.55, "H": 0.11, "O": -1.09, "N": -1.11}, "charges_of_unlike_sites_e": {"C1": 2.12, "C2": -0.02, "C3": 0.44, "C4": -0.03, "C5": 0.34, "C6": -0.02, "C7": 0.34, "C8": 0.36, "C9": 1.63, "C10": 0.34, "H1": 0.01, "H2": 0.04, "H3": 0.06, "H4": 0.01, "H5": 0.02, "H6": 0.46, "H7": 0.04, "H8": 0.03, "H9": 0.03, "H10": 0.49, "H11": 0.05, "H12": 0.04, "H13": 0.06, "H14": 0.09, "H15": 0.04, "H16": 0.01, "H17": 0.04, "H18": 0.62, "H19": 0.04, "H20": 0.06, "O1": -1.15, "O2": -1.28, "O3": -0.83, "N1": -1.25, "N2": -1.28, "N3": -0.76, "N4": -1.17}, "mean_basin_volumes_Å3": {"C": 7.4, "H": 5.8, "O": 14.9, "N": 13.2}}, "structure": {"cell": {"a": 8.05, "b": 8.542, "c": 9.317, "alpha": 109.55, "beta": 100.73, "gamma": 95.7}, "sites": [["C", "2i", 0.0272, 0.341, 0.2118], ["C", "2i", 0.0678, 0.0832, 0.7868], ["C", "2i", 0.128, 0.9197, 0.7854], ["C", "2i", 0.193, 0.8397, 0.6393], ["C", "2i", 0.1969, 0.5936, 0.2193], ["C", "2i", 0.2608, 0.9517, 0.9358], ["C", "2i", 0.3442, 0.3656, 0.2608], ["C", "2i", 0.3388, 0.6345, 0.143], ["C", "2i", 0.4033, 0.303, 0.6498], ["C", "2i", 0.475, 0.4092, 0.1757], ["H", "2i", 0.0247, 0.1421, 0.8936], ["H", "2i", 0.0376, 0.9405, 0.3144], ["H", "2i", 0.0744, 0.6093, 0.1579], ["H", "2i", 0.0992, 0.8324, 0.535], ["H", "2i", 0.1744, 0.1705, 0.7833], ["H", "2i", 0.1845, 0.2591, 0.4899], ["H", "2i", 0.2239, 0.6786, 0.3417], ["H", "2i", 0.2191, 0.7138, 0.6274], ["H", "2i", 0.2042, -0.0038, 0.0367], ["H", "2i", 0.1946, 0.4222, 0.6635], ["H", "2i", 0.311, 0.9187, 0.6447], ["H", "2i", 0.3134, 0.8395, 0.9357], ["H", "2i", 0.3012, 0.5626, 0.0172], ["H", "2i", 0.3213, 0.2314, 0.2393], ["H", "2i", 0.3574, 0.7685, 0.1607], ["H", "2i", 0.3651, 0.0503, 0.9471], ["H", "2i", 0.3938, 0.4315, 0.3875], ["H", "2i", 0.3881, 0.9635, 0.4066], ["H", "2i", 0.4296, 0.3432, 0.0491], ["H", "2i", 0.4041, 0.6277, 0.7859], ["O", "2i", 0.0319, 0.1879, 0.2213], ["O", "2i", 0.1035, 0.5962, 0.7994], ["O", "2i", 0.3355, 0.0663, 0.4363], ["N", "2i", 0.1825, 0.4186, 0.2115], ["N", "2i", 0.2574, 0.3492, 0.5888], ["N", "2i", 0.4579, 0.167, 0.5773], ["N", "2i", 0.5018, 0.5903, 0.2026]], "relaxed_in": "r²SCAN+rVV10", "starting_structure": "a measured one from the Crystallography Open Database"}, "ground_state": {"method": "r²SCAN+rVV10", "program": "our DFT code", "energy_above_hull_meV_per_atom": 177, "magnetic_order": "none"}, "notes_on_the_results": {"notes": ["The remaining notes are on the crystal's structure and ground state.", "Its volume ends 9% smaller than in the measured structure from which it began. The calculation leaves out thermal and zero-point expansion."]}, "run_times": {"this_property": ["Our DFT code, r²SCAN+rVV10 single point with Bader charges (74 atoms, 96 k-points): 38 s on 16 vCPUs (Intel Xeon)."]}}